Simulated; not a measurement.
{"molecule": "EtCOOH", "what": "The cross section and rate for the ionisation of propionic acid by electrons, with its polarisability, in the gas", "formula": "C3H6O2", "smiles": "CCC(O)=O", "about": "Each species is calculated as one molecule in vacuum, in its lowest form found. Molecules are chosen to fill series, and some have never been made.", "series": ["The ions of the acids RCOOH, in the gas"], "method": {"structure": "The lowest form found of the neutral, a singlet, from starts that the learned potential OrbMol-v2 proposed. It was relaxed in ωB97X-D3(BJ), in PySCF.", "cross_section": "The binary-encounter-Bethe (BEB) model of Kim and Rudd (Phys. Rev. A 50, 3954), a formula with no fitted constant, on the binding and kinetic energies of Hartree–Fock orbitals from PySCF 2.15.1. Those are in def2-TZVP. The level with the largest share (98%) of the orbital that ωB97X-D3(BJ)'s ion lacks is moved to ωB97M-V's vertical ionisation energy, as is any that lies above that, and the others keep Hartree–Fock's energies, which are often too deep. The rates depend strongly on those levels, so they're rougher than the peak. It's the total over all the ions that a collision gives, but leaves out excitation followed by autoionisation. Orbitals of like energies are listed together.", "on_G₀W₀'s_levels": "The same sum, on ωB97X-D3(BJ)'s orbitals in that basis, with their binding energies from PySCF's G₀W₀ (density-fitted, by analytic continuation), and with no level moved. Each estimates a band of the photoelectron spectrum, without spin–orbit coupling, though beyond about 20 eV a real band often breaks up into satellites. Levels that DFT puts deeper than 40 eV only keep DFT's energies, and are marked so. A level's make-up is Löwdin's, in the free atoms' orbitals.", "dipole_and_polarisability": "ωB97M-V without its VV10 term, in PySCF, with all electrons in x2c-TZVPPall and diffuse functions. The polarisability is the electronic part alone, from the dipole in small static fields."}, "checks_against_measurements": ["On 13 measured peak cross sections of main-group molecules (etchants, CO2 and halides of Si, Ga, Ge and Sn), BEB on Hartree–Fock's levels is off by a mean of 1.54 Å² (20.6%), and it misses the limits that were set beforehand (20% in values, 50% in their differences, and 85% of those with the right sign). Its mean signed error is -9.8%, and its largest is 3.71 Å². Its differences between related molecules are 38% off, and 10 of the 11 that are clearly not zero have the right sign. On those 13, BEB on G₀W₀'s levels is off by 22.7%, and misses the limits too. On 7 more (alcohols, oxides of nitrogen and C2H2), which are too few to judge, the two are off by 12.5% and 20.6%, or 16.1% and 19.5% with a rough value for SiMe4.", "The rates, and the cross sections away from the peak, aren't checked.", "On 240 measured photoelectron bands up to 20 eV, of 50 small closed-shell molecules with no metal (matched in order), G₀W₀ is off by a mean of 0.24 eV (1.6%) and at most 1.0 eV, which passes the limit of 3% that was set beforehand. On 58 measured first bands of closed shells, many with heavy atoms, G₀W₀ is off by a mean of 0.15 eV (1.3%) and at most 0.5 eV, which passes the limit of 3% that was set beforehand. Radicals' aren't checked.", "On 16 measured polarisabilities (of hydrides, halides, three metallocenes and OsO4), ωB97M-V is off by a mean of 0.31 Å³ (3.6%), which passes the limit of 6% that was set beforehand, as do its trends. Its mean signed error is -2.2%, and its largest is 0.93 Å³. Its differences between related molecules are 11% off, and 23 of the 23 that are clearly not zero have the right sign."], "vertical_ionisation_energy_eV": {"ωB97M-V": 10.64, "PBE0-D3(BJ)": 10.49, "r²SCAN-D4": 10.36, "B2GP-PLYP-D3(BJ)": 10.76, "CCSD(T)": 10.79}, "Hartree–Fock_orbitals_[binding_eV,kinetic_eV,electrons]": [[12.3, 61.6, 2, "moved to the ionisation energy"], [13.2, 58.6, 2], [13.7, 31.2, 2], [14.3, 34.2, 2], [14.6, 38.9, 2], [16.1, 39.7, 2], [16.3, 53.7, 2], [18.0, 34.5, 2], [18.8, 44.3, 2], [19.2, 62.3, 2], [21.6, 49.4, 2], [24.9, 40.4, 2], [29.0, 37.7, 2], [37.0, 76.8, 2], [39.9, 67.9, 2], [307.1, 435.9, 6], [560.0, 794.4, 4]], "BEB_cross_section_Å²": {"12 eV": 0.101, "15 eV": 0.545, "20 eV": 2.24, "30 eV": 5.41, "50 eV": 8.5, "70 eV": 9.48, "100 eV": 9.61, "200 eV": 8.05, "500 eV": 4.93, "1000 eV": 3.04}, "its_peak": {"eV": 88, "Å²": 9.66}, "BEB_rate_coefficient_for_Maxwellian_electrons_m³_per_s": {"kT = 2 eV": {"value": 8.9e-17, "with_the_methods'_highest_and_lowest_ionisation_energies": [8.4e-17, 9.9e-17]}, "kT = 3 eV": {"value": 9.6e-16, "with_the_methods'_highest_and_lowest_ionisation_energies": [9.3e-16, 1e-15]}, "kT = 5 eV": {"value": 8.1e-15, "with_the_methods'_highest_and_lowest_ionisation_energies": [8e-15, 8.3e-15]}, "kT = 10 eV": {"value": 5.2e-14, "with_the_methods'_highest_and_lowest_ionisation_energies": [5.2e-14, 5.3e-14]}}, "on_G₀W₀'s_levels": {"G₀W₀_levels_[binding_eV,kinetic_eV,electrons,make-up]": [[10.9, 64.7, 2, "85% O 2p"], [12.2, 63.8, 2, "95% O 2p"], [13.1, 31.4, 2, "49% C 2p, 43% H 1s"], [13.6, 38.9, 4, "60% C 2p, 23% H 1s"], [14.9, 53.6, 2, "56% O 2p, 24% C 2p"], [15.0, 39.8, 2, "45% C 2p, 37% O 2p"], [16.7, 32.6, 2, "57% C 2p, 24% O 2p"], [16.9, 61.0, 2, "65% O 2p"], [17.2, 45.0, 2, "44% C 2p, 29% O 2p"], [19.9, 49.1, 2, "37% O 2p, 25% H 1s"], [22.4, 41.7, 2, "34% C 2s, 24% H 1s"], [25.4, 38.6, 2, "55% C 2s, 21% H 1s"], [31.7, 78.0, 2, "64% O 2s, 25% C 2p"], [34.3, 68.2, 2, "57% O 2s, 21% C 2s"], [280.9, 435.5, 6, "99% C 1s", "DFT's"], [523.4, 793.8, 4, "100% O 1s", "DFT's"]], "BEB_cross_section_Å²": {"12 eV": 0.0722, "15 eV": 0.735, "20 eV": 2.84, "30 eV": 6.38, "50 eV": 9.68, "70 eV": 10.6, "100 eV": 10.7, "200 eV": 8.88, "500 eV": 5.39, "1000 eV": 3.31}, "its_peak": {"eV": 85, "Å²": 10.8}, "BEB_rate_coefficient_for_Maxwellian_electrons_m³_per_s": {"kT = 2 eV": 1.1e-16, "kT = 3 eV": 1.2e-15, "kT = 5 eV": 9.9e-15, "kT = 10 eV": 6.2e-14}, "agreement": "Its first level, at 10.92 eV, is 3% above ωB97M-V's vertical ionisation energy. Its peak is 12% above that on Hartree–Fock's levels, and its rate at kT = 3 eV is 24% above theirs."}, "in_ωB97M-V": {"dipole_moment_D": 1.64, "mean_polarisability_Å³": 6.81}, "atoms_in_ωB97X-D3(BJ)_Å": "C 0.000 0.000 0.000; C 0.916 -1.153 0.383; C 2.284 -0.691 0.817; O 3.076 -1.733 1.160; O 2.665 0.448 0.868; H 0.425 0.577 -0.823; H -0.141 0.681 0.841; H -0.977 -0.378 -0.309; H 1.058 -1.850 -0.448; H 0.498 -1.747 1.201; H 3.926 -1.356 1.428", "run_times": ["ωB97X-D3(BJ) relaxations of a neutral species, with its vibrations, and its single points in four functionals and with spin–orbit coupling, and its ions at that structure, its Hartree–Fock orbitals and its dipole in small fields, in PySCF (11 atoms): 600 s on 4 vCPUs (AMD EPYC).", "ωB97X-D3(BJ) single points of a neutral and its cation, with the neutral's Hartree–Fock orbitals and G0W0 levels, in PySCF (11 atoms): 26 s on 4 vCPUs (AMD EPYC)."]}